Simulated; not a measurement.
{"series": "H₂O splitting across the bonds of amorphous MgAl₂O₄", "what_changes": "the bond", "about": "These values are gathered from the members' own records, and the series may have further members that aren't given here. A pair of members is compared in the methods that have both. The methods disagree on it if two put it in opposite orders, each by more than any stated margin, and it's otherwise too close to tell if one is within that margin. Signs are counted likewise. A percentage is null where the mean size is within the margin. Agreement between methods doesn't show that they're right.", "quantities": [{"quantity": "the lowest top over the free gas, in eV", "methods_and_checks": ["Plane-wave PAW DFT in VASP 6.6.1, at Γ, in periodic amorphous cells with no surface, which a learned potential quenched or annealed and DFT relaxed. The learned potential PET-MAD searched the bonds, and r²SCAN+rVV10 repeated a few. The other methods are single points at its structures. A molecule H–Y splits across a bond M–X, to give M–Y and X–H. It reacts, with no second one to help it, and energies have no zero-point term. A top is a path's highest saddle, and its barrier counts from the lowest minimum found before it, inside the film. A lowest value is among the few bonds that DFT repeated, and a typical one is a mean over about three near the potential's median. Energies over the free gas include the strain of making room in a cell of fixed volume, which a surface would spare, and which can outweigh the bonds' own energies in a dense film or for a large molecule. At a metal, Y usually ends among several cations, of which M is only one and needn't be the nearest, so a film's different bonds can give much the same products. In a silicate X may have no second Si, so that the reaction there cuts no bridge between two Si. These reactions missed our thin check against measurements: the lowest energies of reaction were about 1.1 eV (530%) too low, the measured ones lay between our lowest and typical ones, and one of three orders was wrong. In small molecules all four functionals put such tops about 0.2 eV (15%) under CCSD(T)'s, so their agreement doesn't bound the error. A typical value is also unsure by about 0.2 eV (11 to 27%), from the choice of bonds. In films with a metal, a harder search moved values by up to 0.4 eV (about half their size), and a large molecule's typical ones by far more."], "members": [{"member": "Al–O", "note": "Of the 6 bonds studied, the molecule falls apart with no barrier once it's put there at 1 and falls apart from a start with the bond already open at 1. The lowest start from which it falls apart lies about 0.1 eV over the free gas, in r²SCAN+rVV10.", "r²SCAN+rVV10": -0.17, "r²SCAN": 0.08, "rev-vdW-DF2": 0.0, "PBE0-D3(BJ)": -0.08}, {"member": "Mg–O", "note": "Of the 6 bonds studied, the molecule falls apart with no barrier once it's put there at 1. The lowest start with no barrier lies about 0.2 eV under the free gas, in r²SCAN+rVV10.", "r²SCAN+rVV10": -0.33, "r²SCAN": -0.05, "rev-vdW-DF2": -0.31, "PBE0-D3(BJ)": -0.17}], "agreement": {"margin": 0.1, "all methods": {"on_each_member's_sign": {"agree": 0, "disagree": 0, "too_close_to_tell": 2}, "on_each_pair's_order": {"agree": 0, "disagree": 0, "too_close_to_tell": 1}}, "r²SCAN against r²SCAN+rVV10": {"on_each_member's_sign": {"agree": 0, "disagree": 0, "too_close_to_tell": 2}, "on_each_pair's_order": {"agree": 1, "disagree": 0}, "mean_difference": 0.265, "mean_absolute_difference_as_percent_of_the_mean_size": 106.0, "mean_absolute_difference_in_changes_between_members_as_percent_of_their_mean_size": 18.8}, "rev-vdW-DF2 against r²SCAN+rVV10": {"on_each_member's_sign": {"agree": 1, "disagree": 0, "too_close_to_tell": 1}, "on_each_pair's_order": {"agree": 1, "disagree": 0}, "mean_difference": 0.095, "mean_absolute_difference_as_percent_of_the_mean_size": 38.0, "mean_absolute_difference_in_changes_between_members_as_percent_of_their_mean_size": 93.8}, "PBE0-D3(BJ) against r²SCAN+rVV10": {"on_each_member's_sign": {"agree": 1, "disagree": 0, "too_close_to_tell": 1}, "on_each_pair's_order": {"agree": 0, "disagree": 0, "too_close_to_tell": 1}, "mean_difference": 0.125, "mean_absolute_difference_as_percent_of_the_mean_size": 50.0, "mean_absolute_difference_in_changes_between_members_as_percent_of_their_mean_size": 43.7}}}, {"quantity": "the barrier at the bond with the lowest top, in eV", "methods_and_checks": ["Plane-wave PAW DFT in VASP 6.6.1, at Γ, in periodic amorphous cells with no surface, which a learned potential quenched or annealed and DFT relaxed. The learned potential PET-MAD searched the bonds, and r²SCAN+rVV10 repeated a few. The other methods are single points at its structures. A molecule H–Y splits across a bond M–X, to give M–Y and X–H. It reacts, with no second one to help it, and energies have no zero-point term. A top is a path's highest saddle, and its barrier counts from the lowest minimum found before it, inside the film. A lowest value is among the few bonds that DFT repeated, and a typical one is a mean over about three near the potential's median. Energies over the free gas include the strain of making room in a cell of fixed volume, which a surface would spare, and which can outweigh the bonds' own energies in a dense film or for a large molecule. At a metal, Y usually ends among several cations, of which M is only one and needn't be the nearest, so a film's different bonds can give much the same products. In a silicate X may have no second Si, so that the reaction there cuts no bridge between two Si. These reactions missed our thin check against measurements: the lowest energies of reaction were about 1.1 eV (530%) too low, the measured ones lay between our lowest and typical ones, and one of three orders was wrong. In small molecules all four functionals put such tops about 0.2 eV (15%) under CCSD(T)'s, so their agreement doesn't bound the error. A typical value is also unsure by about 0.2 eV (11 to 27%), from the choice of bonds. In films with a metal, a harder search moved values by up to 0.4 eV (about half their size), and a large molecule's typical ones by far more."], "members": [{"member": "Al–O", "note": "Of the 6 bonds studied, the molecule falls apart with no barrier once it's put there at 1 and falls apart from a start with the bond already open at 1.", "r²SCAN+rVV10": 0.52, "r²SCAN": 0.52, "rev-vdW-DF2": 0.61, "PBE0-D3(BJ)": 0.53}, {"member": "Mg–O", "note": "Of the 6 bonds studied, the molecule falls apart with no barrier once it's put there at 1.", "r²SCAN+rVV10": 0.02, "r²SCAN": 0.02, "rev-vdW-DF2": -0.01, "PBE0-D3(BJ)": 0.04}], "agreement": {"margin": 0.1, "all methods": {"on_each_member's_sign": {"agree": 1, "disagree": 0, "too_close_to_tell": 1}, "on_each_pair's_order": {"agree": 1, "disagree": 0}}, "r²SCAN against r²SCAN+rVV10": {"on_each_member's_sign": {"agree": 1, "disagree": 0, "too_close_to_tell": 1}, "on_each_pair's_order": {"agree": 1, "disagree": 0}, "mean_difference": 0.0, "mean_absolute_difference_as_percent_of_the_mean_size": 0.0, "mean_absolute_difference_in_changes_between_members_as_percent_of_their_mean_size": 0.0}, "rev-vdW-DF2 against r²SCAN+rVV10": {"on_each_member's_sign": {"agree": 1, "disagree": 0, "too_close_to_tell": 1}, "on_each_pair's_order": {"agree": 1, "disagree": 0}, "mean_difference": 0.03, "mean_absolute_difference_as_percent_of_the_mean_size": 22.2, "mean_absolute_difference_in_changes_between_members_as_percent_of_their_mean_size": 24.0}, "PBE0-D3(BJ) against r²SCAN+rVV10": {"on_each_member's_sign": {"agree": 1, "disagree": 0, "too_close_to_tell": 1}, "on_each_pair's_order": {"agree": 1, "disagree": 0}, "mean_difference": 0.015, "mean_absolute_difference_as_percent_of_the_mean_size": 5.6, "mean_absolute_difference_in_changes_between_members_as_percent_of_their_mean_size": 2.0}}}, {"quantity": "the lowest energy of reaction, in eV", "methods_and_checks": ["Plane-wave PAW DFT in VASP 6.6.1, at Γ, in periodic amorphous cells with no surface, which a learned potential quenched or annealed and DFT relaxed. The learned potential PET-MAD searched the bonds, and r²SCAN+rVV10 repeated a few. The other methods are single points at its structures. A molecule H–Y splits across a bond M–X, to give M–Y and X–H. It reacts, with no second one to help it, and energies have no zero-point term. A top is a path's highest saddle, and its barrier counts from the lowest minimum found before it, inside the film. A lowest value is among the few bonds that DFT repeated, and a typical one is a mean over about three near the potential's median. Energies over the free gas include the strain of making room in a cell of fixed volume, which a surface would spare, and which can outweigh the bonds' own energies in a dense film or for a large molecule. At a metal, Y usually ends among several cations, of which M is only one and needn't be the nearest, so a film's different bonds can give much the same products. In a silicate X may have no second Si, so that the reaction there cuts no bridge between two Si. These reactions missed our thin check against measurements: the lowest energies of reaction were about 1.1 eV (530%) too low, the measured ones lay between our lowest and typical ones, and one of three orders was wrong. In small molecules all four functionals put such tops about 0.2 eV (15%) under CCSD(T)'s, so their agreement doesn't bound the error. A typical value is also unsure by about 0.2 eV (11 to 27%), from the choice of bonds. In films with a metal, a harder search moved values by up to 0.4 eV (about half their size), and a large molecule's typical ones by far more."], "members": [{"member": "Al–O", "note": "M and X stay bonded. With the gas taken from the path's start, the film relaxes to a form 0.42 eV over its first, so energies over the bare film may be too high by as much.", "r²SCAN+rVV10": -1.25, "r²SCAN": -1.02, "rev-vdW-DF2": -0.92, "PBE0-D3(BJ)": -1.25}, {"member": "Mg–O", "note": "With the gas taken from the path's start, the film relaxes to a form 0.34 eV over its first, so energies over the bare film may be too high by as much, and the barrier off by as much.", "r²SCAN+rVV10": -1.0, "r²SCAN": -0.73, "rev-vdW-DF2": -0.88, "PBE0-D3(BJ)": -0.87}], "agreement": {"margin": 0.1, "all methods": {"on_each_member's_sign": {"agree": 2, "disagree": 0}, "on_each_pair's_order": {"agree": 0, "disagree": 0, "too_close_to_tell": 1}}, "r²SCAN against r²SCAN+rVV10": {"on_each_member's_sign": {"agree": 2, "disagree": 0}, "on_each_pair's_order": {"agree": 1, "disagree": 0}, "mean_difference": 0.25, "mean_absolute_difference_as_percent_of_the_mean_size": 22.2, "mean_absolute_difference_in_changes_between_members_as_percent_of_their_mean_size": 16.0}, "rev-vdW-DF2 against r²SCAN+rVV10": {"on_each_member's_sign": {"agree": 2, "disagree": 0}, "on_each_pair's_order": {"agree": 0, "disagree": 0, "too_close_to_tell": 1}, "mean_difference": 0.225, "mean_absolute_difference_as_percent_of_the_mean_size": 20.0, "mean_absolute_difference_in_changes_between_members_as_percent_of_their_mean_size": 84.0}, "PBE0-D3(BJ) against r²SCAN+rVV10": {"on_each_member's_sign": {"agree": 2, "disagree": 0}, "on_each_pair's_order": {"agree": 1, "disagree": 0}, "mean_difference": 0.065, "mean_absolute_difference_as_percent_of_the_mean_size": 5.8, "mean_absolute_difference_in_changes_between_members_as_percent_of_their_mean_size": 52.0}}}, {"quantity": "a typical top over the free gas, in eV", "methods_and_checks": ["Plane-wave PAW DFT in VASP 6.6.1, at Γ, in periodic amorphous cells with no surface, which a learned potential quenched or annealed and DFT relaxed. The learned potential PET-MAD searched the bonds, and r²SCAN+rVV10 repeated a few. The other methods are single points at its structures. A molecule H–Y splits across a bond M–X, to give M–Y and X–H. It reacts, with no second one to help it, and energies have no zero-point term. A top is a path's highest saddle, and its barrier counts from the lowest minimum found before it, inside the film. A lowest value is among the few bonds that DFT repeated, and a typical one is a mean over about three near the potential's median. Energies over the free gas include the strain of making room in a cell of fixed volume, which a surface would spare, and which can outweigh the bonds' own energies in a dense film or for a large molecule. At a metal, Y usually ends among several cations, of which M is only one and needn't be the nearest, so a film's different bonds can give much the same products. In a silicate X may have no second Si, so that the reaction there cuts no bridge between two Si. These reactions missed our thin check against measurements: the lowest energies of reaction were about 1.1 eV (530%) too low, the measured ones lay between our lowest and typical ones, and one of three orders was wrong. In small molecules all four functionals put such tops about 0.2 eV (15%) under CCSD(T)'s, so their agreement doesn't bound the error. A typical value is also unsure by about 0.2 eV (11 to 27%), from the choice of bonds. In films with a metal, a harder search moved values by up to 0.4 eV (about half their size), and a large molecule's typical ones by far more."], "members": [{"member": "Al–O", "note": "It's over 2 bonds. The potential found a path of this reaction's own at only 14 of 24 random bonds. Of the 3 typical bonds studied, the molecule falls apart from a start with the bond already open at 1. M and X stay bonded at 1 of them. A doubt at one of them: The path's own end is only 0.00 eV under its top, so the way on to the products' lowest form may pass higher.", "r²SCAN+rVV10": 1.7, "r²SCAN": 1.96, "rev-vdW-DF2": 1.83, "PBE0-D3(BJ)": 1.72}, {"member": "Mg–O", "note": "It's over 3 bonds. M and X stay bonded at 1 of them.", "r²SCAN+rVV10": 1.03, "r²SCAN": 1.26, "rev-vdW-DF2": 1.38, "PBE0-D3(BJ)": 1.01}], "agreement": {"margin": 0.1, "all methods": {"on_each_member's_sign": {"agree": 2, "disagree": 0}, "on_each_pair's_order": {"agree": 1, "disagree": 0}}, "r²SCAN against r²SCAN+rVV10": {"on_each_member's_sign": {"agree": 2, "disagree": 0}, "on_each_pair's_order": {"agree": 1, "disagree": 0}, "mean_difference": 0.245, "mean_absolute_difference_as_percent_of_the_mean_size": 17.9, "mean_absolute_difference_in_changes_between_members_as_percent_of_their_mean_size": 4.5}, "rev-vdW-DF2 against r²SCAN+rVV10": {"on_each_member's_sign": {"agree": 2, "disagree": 0}, "on_each_pair's_order": {"agree": 1, "disagree": 0}, "mean_difference": 0.24, "mean_absolute_difference_as_percent_of_the_mean_size": 17.6, "mean_absolute_difference_in_changes_between_members_as_percent_of_their_mean_size": 32.8}, "PBE0-D3(BJ) against r²SCAN+rVV10": {"on_each_member's_sign": {"agree": 2, "disagree": 0}, "on_each_pair's_order": {"agree": 1, "disagree": 0}, "mean_difference": 0.0, "mean_absolute_difference_as_percent_of_the_mean_size": 1.5, "mean_absolute_difference_in_changes_between_members_as_percent_of_their_mean_size": 6.0}}}, {"quantity": "a typical energy of reaction, in eV", "methods_and_checks": ["Plane-wave PAW DFT in VASP 6.6.1, at Γ, in periodic amorphous cells with no surface, which a learned potential quenched or annealed and DFT relaxed. The learned potential PET-MAD searched the bonds, and r²SCAN+rVV10 repeated a few. The other methods are single points at its structures. A molecule H–Y splits across a bond M–X, to give M–Y and X–H. It reacts, with no second one to help it, and energies have no zero-point term. A top is a path's highest saddle, and its barrier counts from the lowest minimum found before it, inside the film. A lowest value is among the few bonds that DFT repeated, and a typical one is a mean over about three near the potential's median. Energies over the free gas include the strain of making room in a cell of fixed volume, which a surface would spare, and which can outweigh the bonds' own energies in a dense film or for a large molecule. At a metal, Y usually ends among several cations, of which M is only one and needn't be the nearest, so a film's different bonds can give much the same products. In a silicate X may have no second Si, so that the reaction there cuts no bridge between two Si. These reactions missed our thin check against measurements: the lowest energies of reaction were about 1.1 eV (530%) too low, the measured ones lay between our lowest and typical ones, and one of three orders was wrong. In small molecules all four functionals put such tops about 0.2 eV (15%) under CCSD(T)'s, so their agreement doesn't bound the error. A typical value is also unsure by about 0.2 eV (11 to 27%), from the choice of bonds. In films with a metal, a harder search moved values by up to 0.4 eV (about half their size), and a large molecule's typical ones by far more."], "members": [{"member": "Al–O", "note": "It's over 3 bonds. The potential found a path of this reaction's own at only 14 of 24 random bonds. M and X stay bonded at 1 of them. A doubt at one of them: With the gas taken from the path's start, the film relaxes to a form 0.97 eV over its first, so energies over the bare film may be too high by as much.", "r²SCAN+rVV10": 0.28, "r²SCAN": 0.53, "rev-vdW-DF2": 0.5, "PBE0-D3(BJ)": 0.3}, {"member": "Mg–O", "note": "It's over 3 bonds. M and X stay bonded at 1 of them.", "r²SCAN+rVV10": 0.53, "r²SCAN": 0.76, "rev-vdW-DF2": 0.92, "PBE0-D3(BJ)": 0.51}], "agreement": {"margin": 0.1, "all methods": {"on_each_member's_sign": {"agree": 2, "disagree": 0}, "on_each_pair's_order": {"agree": 1, "disagree": 0}}, "r²SCAN against r²SCAN+rVV10": {"on_each_member's_sign": {"agree": 2, "disagree": 0}, "on_each_pair's_order": {"agree": 1, "disagree": 0}, "mean_difference": 0.24, "mean_absolute_difference_as_percent_of_the_mean_size": 59.3, "mean_absolute_difference_in_changes_between_members_as_percent_of_their_mean_size": 8.0}, "rev-vdW-DF2 against r²SCAN+rVV10": {"on_each_member's_sign": {"agree": 2, "disagree": 0}, "on_each_pair's_order": {"agree": 1, "disagree": 0}, "mean_difference": 0.305, "mean_absolute_difference_as_percent_of_the_mean_size": 75.3, "mean_absolute_difference_in_changes_between_members_as_percent_of_their_mean_size": 68.0}, "PBE0-D3(BJ) against r²SCAN+rVV10": {"on_each_member's_sign": {"agree": 2, "disagree": 0}, "on_each_pair's_order": {"agree": 1, "disagree": 0}, "mean_difference": 0.0, "mean_absolute_difference_as_percent_of_the_mean_size": 4.9, "mean_absolute_difference_in_changes_between_members_as_percent_of_their_mean_size": 16.0}}}]}